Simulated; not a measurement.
{"formula": "Au2ZnAl", "space_group": "P4mm", "property": "orbital make-up of the electronic states", "method": {"name": "r²SCAN, with Löwdin's projections of the states", "program": "our DFT code", "known_error": "In our tests on 61 crystals, our DFT code and VASP agreed within 0.05 eV on a centre and 1 point on a share nine times in ten, but another choice of orbitals often changes a share by 10 to 60% of itself, and typically moves a centre by 0.1 eV, or by 0.3 for an early metal's d and 0.7 for a metal's p."}, "notes": ["Our DFT code projects the states on free atoms' orbitals, made orthogonal by Löwdin's method, and our own script averages over energy, so counts and shares are approximate.", "A shell's centre is the mean energy of the middle 80% of its filled states, over all its element's atoms, and its marks are the means around their 10% and 90% points. Its count includes its share of the bonds, so a formally empty shell has one too.", "In our tests against measurement (in arXiv:1505.05245 and arXiv:2007.11150), r²SCAN put the d states of Zn and Cd 1.6 to 3.2 eV too high.", "Energies are from the Fermi level, and states are counted down to −12 eV, or −17 for Zn 3d and Al 3p. A shell may have gaps between its marks, so its centre is a mean and needn't be a level. Weight in a distant band can pull a mark far out, and the centre too.", "Densities of states are of both spins, and are converged to about 5%, except beside narrow peaks and in dips. Those at the Fermi level are averaged over about 0.1 eV, so beside a steep edge they take in its tail.", "These states are calculated without spin–orbit coupling, which would split Au 5d."], "caution": "Some of these results are doubtful; see the notes after them.", "values": {"filled_shells": {"Au 5d": {"electrons_per_atom": 9.7, "centre_eV": -5.22, "lower_mark_eV": -7.0, "upper_mark_eV": -3.7}, "Zn 3d": {"electrons_per_atom": 10.0, "centre_eV": -7.59, "lower_mark_eV": -8.0, "upper_mark_eV": -6.4}, "Al 3p": {"electrons_per_atom": 2.5, "centre_eV": -4.36, "lower_mark_eV": -8.3, "upper_mark_eV": -0.8}}, "states_at_the_fermi_level_per_eV_per_atom": 0.24, "mean_states_per_eV_per_atom_in_ranges_from_the_fermi_level": {"−1.5 to 0 eV": 0.31, "−0.3 to 0 eV": 0.26, "0 to 0.3 eV": 0.23, "0 to 1.5 eV": 0.19}, "shares_at_the_fermi_level_percent": {"Al 3p": 34, "Au 5d": 10, "Zn 3d": 1, "the rest": 56}, "states_at_the_fermi_level_per_eV_per_atom_of_its_element": {"Au 5d": 0.049, "Zn 3d": 0.008, "Al 3p": 0.33}}, "structure": {"cell": {"a": 3.504, "c": 5.341}, "sites": [["Au", "1a", 0, 0, 0], ["Au", "1b", 0.5, 0.5, 0.3267], ["Zn", "1a", 0, 0, 0.5117], ["Al", "1b", 0.5, 0.5, 0.8123]], "relaxed_in": "r²SCAN", "starting_structure": "a calculated one from the Alexandria database"}, "ground_state": {"method": "r²SCAN", "program": "our DFT code", "energy_above_hull_meV_per_atom": 11, "magnetic_order": "none"}, "notes_on_the_results": {"notes": ["Within 1.5 eV of the Fermi level the density of states, per eV and atom and averaged over about 0.1 eV, is highest (0.38) at −1.20 eV. Within 1.5 eV of the Fermi level it is lowest (0.12) at +0.60 eV.", "The rest of the states lies in shells that aren't named, such as most elements' outer s, or in no orbital, as between the atoms. At the Fermi level it is so large that the named shells are a poor description. Most metals' empty p shells aren't projected on, so their neighbours' counts and shares take in part of that weight."]}, "run_times": {"this_property": ["Our DFT code, r²SCAN single point with density of states (4 atoms, 700 k-points, 4,332-point k-mesh for the density of states): 33 s on 4 vCPUs (AMD EPYC)."]}}